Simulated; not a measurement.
{"title": "Te in place of Si, by its depth in Si(001)-2×1, with its top layer of Ge", "sort": "surface segregation", "process": "epitaxy on Si from the vapour, or its doping, pretreatment or contamination", "equation": "Te (deep) + Si (shallow) → Te (shallow) + Si (deep)", "surface": "Si(001)-2×1, with its top layer of Ge: rows of dimers, eight to a cell. It is clean.", "series": [{"series": "surface segregation, as the dopant changes (crystal: Si; face: (001)-2×1; cover: none; top layers: with its top layer of Ge; where the dopant replaces only Si, whose outermost layer is the buried second one)", "what_changes": "the dopant", "here": "Te"}, {"series": "surface segregation, as the top layers change (dopant: Te; crystal: Si; face: (001)-2×1; cover: none)", "what_changes": "the top layers", "here": "with its top layer of Ge, where the dopant replaces only Si, whose outermost layer is the buried second one"}], "method": {"slab": "The slab has 14 atomic layers, and was built at the bulk's r²SCAN+rVV10 lattice constants. Its lowest two layers are held, as is the underside's ending of H. The top's reconstruction and cover were chosen, and weren't tested against others. The dopant was relaxed from the lattice's sites, and from those with four neighbours in the lattice also with one bond stretched. No other form, such as an interstitial, was searched for. For this record DFT relaxed all but the 64 held atoms of the slab's 256 (Ge₁₆Si₂₀₇H₃₂Te), in a periodic cell of 15.37 by 15.37 Å at 90° (2.36 nm²) that is 32.5 Å high.", "dft": "Plane-wave PAW DFT in our DFT code, with a cutoff of 510 eV (around which the plane waves fade out), the single k-point (0.25, 0.25), Gaussian smearing of 0.02 eV and a dipole correction. Structures were converged on r²SCAN+rVV10's own forces, to 0.03 eV/Å unless a doubt says otherwise, by our optimiser, in which a learned potential only chooses the next point. Each energy is then a single point with a search for lower electronic states, magnetic ones included. The values in HSE06-D3(BJ), rev-vdW-DF2 and RPBE are such single points on r²SCAN+rVV10's structures, and not those methods' own minima or saddles. RPBE has no dispersion term, so can put a state that dispersion binds, as it does a large adsorbed molecule, far too high.", "search": "Each slab was relaxed by DFT from the built lattice, with no search for rebuilt forms, so a lower form may exist."}, "known_errors": ["This sort of step missed our check against measurements. Against 6 measured segregation enthalpies on Si(001) and Ge(001), r²SCAN+rVV10 was off by 0.29 eV on average (53% of their mean size), and too low in 4. On the same structures the error was 0.30 eV (53%) in HSE06-D3(BJ), 0.26 eV (47%) in rev-vdW-DF2, 0.28 eV (51%) in RPBE. Of 9 differences over 0.3 eV between those cases, r²SCAN+rVV10 had the right sign in 8, and was off by 0.39 eV (72%) on average. The references are all one laboratory's, from growth that may not have reached equilibrium, and no compound was checked.", "On our structures, mostly of non-metals, VASP's single points repeated 133 of r²SCAN+rVV10's barriers to 0.008 eV on average (1% of their mean size), and 159 reaction energies to 0.012 eV (1%). A finer k-mesh moved such values by under 0.01 eV on average (under 1%), and by 0.17 eV at most.", "Segregation energies can depend more on the k-mesh than that average, where the dopant gives a carrier. A dopant can also give its carrier to the surface's own states, and its energy then needn't have levelled off by the deep reference's layer.", "Energies are electronic ones, extrapolated to no smearing, with no zero-point, thermal or entropy terms and no spin–orbit coupling. They hold for this slab and coverage, and the slab's size wasn't varied for this case."], "doubts": ["Some of these results are doubtful; see the notes after them."], "values": [{"quantity": "segregation energy to the second atomic layer", "definition": "The neutral slab's energy with the Te atom there, less that with it in the ninth atomic layer, so it's negative where the shallower site is favoured. There is one Te atom to 236 Å² of the face, so neither state is the dilute bulk's.", "eV": {"r²SCAN+rVV10": -1.79, "HSE06-D3(BJ)": -1.93, "rev-vdW-DF2": -1.76, "RPBE": -1.82}, "agreement": "The slab's 3 methods with dispersion agree on the sign, and span 0.17 eV, or 9% of r²SCAN+rVV10's value. RPBE, without dispersion, has the same sign as r²SCAN+rVV10."}, {"quantity": "segregation energy to the third atomic layer (between the dimer rows)", "definition": "As for the value before, at this site.", "eV": {"r²SCAN+rVV10": -0.8, "HSE06-D3(BJ)": -0.86, "rev-vdW-DF2": -0.64, "RPBE": -0.73}, "agreement": "The slab's 3 methods with dispersion agree on the sign, and span 0.22 eV, or 27% of r²SCAN+rVV10's value. RPBE, without dispersion, has the same sign as r²SCAN+rVV10."}, {"quantity": "segregation energy to the third atomic layer (under a dimer row)", "definition": "As for the value before, at this site.", "eV": {"r²SCAN+rVV10": -0.99, "HSE06-D3(BJ)": -1.09, "rev-vdW-DF2": -0.75, "RPBE": -0.84}, "agreement": "The slab's 3 methods with dispersion agree on the sign, and span 0.34 eV, or 34% of r²SCAN+rVV10's value. RPBE, without dispersion, has the same sign as r²SCAN+rVV10."}, {"quantity": "segregation energy to the fourth atomic layer (between the dimer rows)", "definition": "As for the value before, at this site.", "eV": {"r²SCAN+rVV10": -0.67, "HSE06-D3(BJ)": -0.71, "rev-vdW-DF2": -0.53, "RPBE": -0.56}, "agreement": "The slab's 3 methods with dispersion agree on the sign, and span 0.18 eV, or 27% of r²SCAN+rVV10's value. RPBE, without dispersion, has the same sign as r²SCAN+rVV10."}, {"quantity": "segregation energy to the fourth atomic layer (under a dimer row)", "definition": "As for the value before, at this site.", "eV": {"r²SCAN+rVV10": -1.16, "HSE06-D3(BJ)": -1.13, "rev-vdW-DF2": -0.98, "RPBE": -0.95}, "agreement": "The slab's 3 methods with dispersion agree on the sign, and span 0.18 eV, or 16% of r²SCAN+rVV10's value. RPBE, without dispersion, has the same sign as r²SCAN+rVV10."}, {"quantity": "segregation energy to the sixth atomic layer", "definition": "As for the value before, at this site.", "eV": {"r²SCAN+rVV10": -0.25, "HSE06-D3(BJ)": -0.28, "rev-vdW-DF2": -0.21, "RPBE": -0.19}, "agreement": "The slab's 3 methods with dispersion agree on the sign, and span 0.07 eV, or 28% of r²SCAN+rVV10's value. RPBE, without dispersion, has the same sign as r²SCAN+rVV10."}], "notes": ["HSE06-D3(BJ)'s values are less sure, since the program warned of the state “Te in the fourth atomic layer (between the dimer rows)”, the state “Te in the fourth atomic layer (under a dimer row)”, the state “Te in the sixth atomic layer” and the state “Te in the ninth atomic layer” (gap may close)."], "states": {"about": "All of these are r²SCAN+rVV10's, unless a key names another method. An atom's number is its place in the cell, and a bonded neighbour is any atom within about 1.3 times the sum of the covalent radii, which at a saddle can be a mere contact. Bader's charges are left out where their basins were doubtful, and on a slab with covalent bonds between like atoms, where their signs can mislead. Löwdin's are on another scale, and are too positive by the electrons that their orbitals miss, as their mean shows. Atoms' moments are Hirshfeld's. A slab's gap and edges are those of the whole thin slab at its k-points, surface states and underside included, so they aren't the material's own. Those points omit Γ, so they can overstate even the slab's gap, and serve only to compare states. The dipole is the whole cell's, and is positive where its positive end is on top.", "each": [{"state": "Te in the second atomic layer", "formula": "Ge₁₆Si₂₀₇H₃₂Te", "forms_relaxed_by_dft": 5, "bonded_neighbours_Å": {"Te23": "Si39 2.59, Si38 2.62, Ge11 2.73, Ge7 2.75"}, "loewdin_charges_e": {"Te23": 0.44, "mean of all atoms": 0.04}, "gap_eV": {"r²SCAN+rVV10": 0.47, "HSE06-D3(BJ)": 0.75}, "band_edges_from_the_vacuum_eV": {"r²SCAN+rVV10": {"highest_filled": -5.03, "lowest_empty": -4.55}, "HSE06-D3(BJ)": {"highest_filled": -5.06, "lowest_empty": -4.31}}, "dipole_e_Å": -0.22, "positions_Å": "Ge7 8.29 3.69 25.02; Ge11 8.27 7.92 25.10; Te23 7.74 5.85 23.41; Si38 5.59 5.77 21.91; Si39 9.73 5.76 21.76"}, {"state": "Te in the third atomic layer (between the dimer rows)", "formula": "Ge₁₆Si₂₀₇H₃₂Te", "forms_relaxed_by_dft": 3, "bonded_neighbours_Å": {"Te38": "Si54 2.64, Si58 2.64, Si23 2.70, Si22 2.70"}, "loewdin_charges_e": {"Te38": 0.39, "mean of all atoms": 0.04}, "moments_muB": {"cell": 0.0, "Ge8": -0.48, "Ge9": 0.48}, "gap_eV": {"r²SCAN+rVV10": 0.45, "HSE06-D3(BJ)": 0.72}, "band_edges_from_the_vacuum_eV": {"r²SCAN+rVV10": {"highest_filled": -4.94, "lowest_empty": -4.49}, "HSE06-D3(BJ)": {"highest_filled": -4.98, "lowest_empty": -4.26}}, "dipole_e_Å": -0.36, "positions_Å": "Si22 3.45 6.00 23.51; Si23 8.08 5.53 23.50; Te38 5.76 5.76 22.14; Si54 5.76 3.67 20.53; Si58 5.77 7.86 20.53"}, {"state": "Te in the third atomic layer (under a dimer row)", "formula": "Ge₁₆Si₂₀₇H₃₂Te", "forms_relaxed_by_dft": 3, "bonded_neighbours_Å": {"Te39": "Si59 2.58, Si55 2.58, Si24 2.63, Si23 2.63"}, "loewdin_charges_e": {"Te39": 0.46, "mean of all atoms": 0.04}, "moments_muB": {"cell": 0.0, "Ge8": -0.53, "Ge11": 0.53}, "gap_eV": {"r²SCAN+rVV10": 0.51, "HSE06-D3(BJ)": 0.81}, "band_edges_from_the_vacuum_eV": {"r²SCAN+rVV10": {"highest_filled": -5.08, "lowest_empty": -4.57}, "HSE06-D3(BJ)": {"highest_filled": -5.14, "lowest_empty": -4.33}}, "dipole_e_Å": -0.38, "positions_Å": "Si23 7.66 5.66 23.55; Si24 11.56 5.87 23.55; Te39 9.61 5.77 21.79; Si55 9.61 3.65 20.32; Si59 9.61 7.88 20.32"}, {"state": "Te in the fourth atomic layer (between the dimer rows)", "formula": "Ge₁₆Si₂₀₇H₃₂Te", "forms_relaxed_by_dft": 3, "bonded_neighbours_Å": {"Te58": "Si75 2.64, Si74 2.64, Si38 2.67, Si42 2.68"}, "loewdin_charges_e": {"Te58": 0.4, "mean of all atoms": 0.04}, "moments_muB": {"cell": 0.0, "Ge11": -0.53, "Ge9": 0.14, "Ge6": 0.13, "Ge14": 0.12}, "gap_eV": {"r²SCAN+rVV10": 0.2, "HSE06-D3(BJ)": 0.32}, "band_edges_from_the_vacuum_eV": {"r²SCAN+rVV10": {"highest_filled": -4.72, "lowest_empty": -4.53}, "HSE06-D3(BJ)": {"highest_filled": -4.63, "lowest_empty": -4.31}}, "dipole_e_Å": -0.51, "positions_Å": "Si38 5.76 5.52 22.26; Si42 5.76 9.85 22.26; Te58 5.78 7.69 20.69; Si74 3.70 7.69 19.07; Si75 7.85 7.69 19.06"}, {"state": "Te in the fourth atomic layer (under a dimer row)", "formula": "Ge₁₆Si₂₀₇H₃₂Te", "forms_relaxed_by_dft": 3, "bonded_neighbours_Å": {"Te59": "Si75 2.57, Si76 2.58, Si43 2.60, Si39 3.17"}, "loewdin_charges_e": {"Te59": 0.29, "mean of all atoms": 0.04}, "gap_eV": {"r²SCAN+rVV10": 0.27, "HSE06-D3(BJ)": 0.41}, "band_edges_from_the_vacuum_eV": {"r²SCAN+rVV10": {"highest_filled": -4.75, "lowest_empty": -4.48}, "HSE06-D3(BJ)": {"highest_filled": -4.67, "lowest_empty": -4.26}}, "dipole_e_Å": -0.34, "positions_Å": "Si39 9.65 4.96 22.49; Si43 9.59 9.76 21.92; Te59 9.61 7.51 20.61; Si75 7.53 7.71 19.10; Si76 11.70 7.71 19.13"}, {"state": "Te in the sixth atomic layer", "formula": "Ge₁₆Si₂₀₇H₃₂Te", "forms_relaxed_by_dft": 3, "bonded_neighbours_Å": {"Te87": "Si102 2.60, Si103 2.63, Si71 2.63, Si75 2.65"}, "loewdin_charges_e": {"Te87": 0.42, "mean of all atoms": 0.04}, "moments_muB": {"cell": 0.0}, "gap_eV": {"r²SCAN+rVV10": 0.12, "HSE06-D3(BJ)": 0.21}, "band_edges_from_the_vacuum_eV": {"r²SCAN+rVV10": {"highest_filled": -4.66, "lowest_empty": -4.53}, "HSE06-D3(BJ)": {"highest_filled": -4.55, "lowest_empty": -4.35}}, "dipole_e_Å": -0.74, "positions_Å": "Si71 7.66 3.62 19.38; Si75 7.63 7.93 19.41; Te87 7.66 5.77 17.87; Si102 5.56 5.76 16.32; Si103 9.82 5.76 16.37"}, {"state": "Te in the ninth atomic layer", "formula": "Ge₁₆Si₂₀₇H₃₂Te", "forms_relaxed_by_dft": 3, "bonded_neighbours_Å": {"Te139": "Si151 2.64, Si122 2.64, Si155 2.64, Si123 2.67"}, "loewdin_charges_e": {"Te139": 0.36, "mean of all atoms": 0.04}, "moments_muB": {"cell": 0.0}, "gap_eV": {"r²SCAN+rVV10": 0.14, "HSE06-D3(BJ)": 0.21}, "band_edges_from_the_vacuum_eV": {"r²SCAN+rVV10": {"highest_filled": -4.64, "lowest_empty": -4.49}, "HSE06-D3(BJ)": {"highest_filled": -4.48, "lowest_empty": -4.26}}, "dipole_e_Å": -0.8, "positions_Å": "Si122 5.54 7.69 15.29; Si123 9.88 7.68 15.36; Te139 7.71 7.69 13.79; Si151 7.69 5.54 12.26; Si155 7.68 9.84 12.25"}]}, "notes_on_the_results": {"doubts": ["As DFT relaxed the state “Te in the third atomic layer (under a dimer row)”, Ge8–Te39 and Ge11–Te39 parted.", "As DFT relaxed the state “Te in the fourth atomic layer (under a dimer row)”, Ge7–Si39 formed.", "The slab is bonded otherwise in the state “Te in the fourth atomic layer (under a dimer row)” than in “Te in the ninth atomic layer” (Ge8–Si39 formed), so the energy between them includes that rebuilding.", "In the deep reference the dopant's electrons are spread out, while with the dopant in a shallower site they're trapped on one or two other atoms. That value includes this trapping, which a hybrid tends to favour."]}, "run_times": ["r²SCAN+rVV10 relaxation in our DFT code, with the learned potential PET-MAD choosing the steps, 41 runs (256 atoms): 155 to 2,511 s each on 16 vCPUs (AMD EPYC, Intel Xeon).", "r²SCAN+rVV10 single point in our DFT code, with a search for lower electronic states, 33 runs (256 atoms): 496 to 3,072 s each on 16 vCPUs (AMD EPYC, AMD EPYC 9755, Intel Xeon, Intel Xeon 6975P-C, Intel Xeon Platinum 8488C).", "a run of our DFT code that needed more memory, 8 runs (256 atoms): 265 to 1,254 s each on 16 vCPUs (AMD EPYC, AMD EPYC 9755, Intel Xeon, Intel Xeon 6975P-C).", "r²SCAN+rVV10 single point in our DFT code, with a search for lower electronic states, 8 runs (256 atoms): 481 to 925 s each on 32 vCPUs (AMD EPYC, Intel Xeon).", "rev-vdW-DF2 single point in our DFT code, with a search for lower electronic states, 7 runs (256 atoms): 207 to 1,471 s each on 16 vCPUs (AMD EPYC, Intel Xeon, Intel Xeon 6975P-C).", "RPBE single point in our DFT code, with a search for lower electronic states, 7 runs (256 atoms): 278 to 638 s each on 16 vCPUs (AMD EPYC, Intel Xeon).", "HSE06-D3(BJ) single point in our DFT code, with a search for lower electronic states, 7 runs (256 atoms): 39 to 51 s each on one H100."]}